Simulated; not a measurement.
{"formula": "Ba2InO3F", "space_group": "P4/nmm", "property": "point defect", "of": {"defect": "interstitial H"}, "method": {"name": "HSE06 supercell at one k-point, with the atoms held where r²SCAN left them after a search in PBEsol, and corrected for its size", "program": "VASP 6.6.1, with our DFT code for the band gap and the permittivities, and pydefect 0.10.1 for the correction", "known_error": "Hydrogen's levels were 0.09 eV from measured ones on average in eight semiconductors, though in wide gaps it came out deep where a shallow state is also seen."}, "notes": ["Charges from +1 to −1 were calculated, in a supercell of 112 atoms whose images lie 11.8 Å apart. There, at one mean-value k-point, away from Γ, VASP relaxed eleven defect structures with PBEsol, and then, with r²SCAN, the best at each charge that the defect held. A relaxation stops, often at its first step in the second functional, once it is predicted to gain under 4 meV more in the first or 8 meV in the second, and that gain is counted. One that runs out of steps may have up to 50 meV left. The size correction (after Kumagai and Oba) uses a static permittivity of 15 to 23 by axis.", "Only its likeliest places were calculated, so a lower one may have been missed. Only the nearest neighbours are listed, so longer bonds may be left out.", "The remaining notes are on the crystal's structure and ground state.", "The gap in r²SCAN is typically 20 to 30% too narrow, by our tests."], "caution": "Some of these results are doubtful; see the notes after them.", "values": {"host_band_gap_eV": 3.62, "stable_charges": null, "transition_levels": [{"charges": "+1/-1", "above_valence_band_eV": null, "below_conduction_band_eV": null}]}, "structure": {"origin_choice": 2, "cell": {"a": 4.178, "c": 13.923}, "sites": [["Ba", "2c", 0.25, 0.25, 0.1021], ["Ba", "2c", 0.25, 0.25, 0.3801], ["In", "2c", 0.25, 0.25, 0.7663], ["O", "2c", 0.25, 0.25, 0.9179], ["O", "4f", 0.75, 0.25, 0.2591], ["F", "2c", 0.25, 0.25, 0.5743]], "relaxed_in": "r²SCAN", "starting_structure": "a calculated one from the Materials Project"}, "ground_state": {"method": "r²SCAN", "program": "our DFT code", "energy_above_hull_meV_per_atom": 0, "magnetic_order": "none"}, "notes_on_the_results": {"notes": ["VASP then ran HSE06 on two of the defect's structures and on the perfect cell, with the atoms held. Those are the states that were stable in r²SCAN or might become so, and the hybrid hasn't tested any other charge. The valence-band top is the perfect cell's highest level, moved by r²SCAN's step from its k-point to the true top, and the gap of 3.6 eV is HSE06's by our DFT code.", "As the Fermi level rises through the gap, the defect's charge seems to go from +1 to −1. (+1/−1) isn't settled: at a charge of 0, the search for a trapped electron found only one that has at most a quarter of its orbital on any one atom, and whose depth this method can't give. Whatever that state's energy, the charges +1 and −1 cross 2.44 eV above the valence-band top and 1.18 eV below the conduction-band bottom, so the donor level is at least that deep. The charge of −1 may not be stable at all, since the state at a charge of 0 may lie lower.", "Counting from the valence-band top, the study from r²SCAN's energies, in the same gap, has (+1/−1) unsettled at 2.34 eV.", "At a charge of +1, it has 1 O at 0.96 Å. At a charge of −1, it has 4 Ba at 2.61 Å and 4 F at 2.75 Å.", "HSE06 often makes so wide a gap too narrow, by a few tenths of an eV or, in the widest, by over 2 eV, so levels may lie further from one edge or both than is given, and one just inside the true gap may be missed."]}, "run_times": {"this_property": ["Our DFT code, r²SCAN single point (14 atoms, 36 k-points): 6 s on 4 vCPUs (AMD EPYC).", "Our DFT code, HSE06 single point with band energies (14 atoms, 36 k-points, bands at 1 k-point): 43 s on 16 vCPUs (AMD EPYC).", "Our DFT code, r²SCAN single point with band energies (14 atoms, 147 k-points, bands at 4 k-points): 11 s on 4 vCPUs (AMD EPYC).", "Our DFT code, r²SCAN DFPT Γ-point phonons, permittivity and Born charges with their ground state (14 atoms, 36 k-points, further k-points of its own for the field's response): 23 s on 16 vCPUs (AMD EPYC).", "pydefect, finite-size charge corrections, 19 runs: 2 to 3 s each on 4 vCPUs (AMD EPYC), summing to 54 s.", "Its runs, timed or not, include those on the perfect crystal, and the semilocal search for the defect's structures."]}}